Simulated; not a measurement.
{"formula": "KBaCuBr4", "space_group": "P2_1/m", "property": "electric field gradients and quadrupole couplings", "method": {"name": "r²SCAN+rVV10", "program": "dft", "known_error": "In our tests on 74 crystals, 83 quadrupole couplings of various elements lay typically 10% from the measured ones, and within 25% four times in five, though small ones can be far off."}, "notes": ["The gradients are for atoms at rest. Vzz is the tensor's principal value of largest size. A coupling is the size of eQVzz/h, for the isotope's tabulated quadrupole moment Q (Stone, IAEA, INDC(NDS)-0833, 2021). A site's number counts its element's sites in the structure's order.", "The remaining notes are on the crystal's structure and ground state.", "r²SCAN binds monovalent Cu in halides too weakly against divalent Cu and the metal, by 0.3 to 0.5 eV for each Cu atom in our tests against measurement. So it makes the real CuCl, CuBr and CuI unstable, and halides with less Cu too stable.", "r²SCAN+rVV10 puts Cu's and Ag's filled d levels too high, so such a compound's gap is typically 1 to 2 eV too narrow, and can close."], "caution": "Some of these results are doubtful; see the notes after them.", "structure": {"cell": {"a": 7.044, "b": 7.207, "c": 9.017, "beta": 108.44}, "sites": [["K", "2e", 0.2461, 0.25, 0.4373], ["Ba", "2e", 0.2664, 0.25, 0.9428], ["Cu", "2e", 0.7298, 0.25, 0.8064], ["Br", "2e", 0.9021, 0.25, 0.0869], ["Br", "2e", 0.9099, 0.25, 0.6209], ["Br", "4f", 0.488, 0.507, 0.7499]], "relaxed_in": "r²SCAN+rVV10", "starting_structure": "a calculated one from the Alexandria database"}, "values": {"sites": {"K": {"Vzz_1e21_V_per_m2": -0.51, "asymmetry": 0.32, "isotope": "39K", "quadrupole_coupling_size_MHz": 0.743, "highest_NQR_line_MHz": 0.378}, "Ba": {"Vzz_1e21_V_per_m2": 6.84, "asymmetry": 0.87, "isotope": "137Ba", "quadrupole_coupling_size_MHz": 39.0, "highest_NQR_line_MHz": 21.8}, "Cu": {"Vzz_1e21_V_per_m2": -0.66, "asymmetry": 0.58, "Vzz_axis": "towards a neighbouring Br", "isotope": "63Cu", "quadrupole_coupling_size_MHz": 3.49, "highest_NQR_line_MHz": 1.84}, "Br1": {"Vzz_1e21_V_per_m2": 12.0, "asymmetry": 0.25, "isotope": "79Br", "quadrupole_coupling_size_MHz": 89.6, "highest_NQR_line_MHz": 45.3}, "Br2": {"Vzz_1e21_V_per_m2": 15.8, "asymmetry": 0.02, "isotope": "79Br", "quadrupole_coupling_size_MHz": 118, "highest_NQR_line_MHz": 58.9}, "Br3": {"Vzz_1e21_V_per_m2": 5.62, "asymmetry": 0.38, "isotope": "79Br", "quadrupole_coupling_size_MHz": 42.0, "highest_NQR_line_MHz": 21.5}}}, "ground_state": {"method": "r²SCAN+rVV10", "program": "dft", "energy_above_hull_meV_per_atom": 29, "magnetic_order": "none"}, "notes_on_the_results": {"notes": ["By Löwdin's projections, Cu's d orbitals hold 9.89 electrons, and dxy + dx²−y² − (dxz + dyz)/2 − dz² is +0.02, with z along the axis of Vzz. These counts move charge from anions to cations, so they compare only between sites with like neighbours, and to about 0.03 electron. A positive imbalance makes Vzz more positive, but uneven p orbitals, which aren't counted, often outweigh it.", "Where the asymmetry is near 1, Vzz's sign and axis say little."]}, "run_times": {"this_property": ["r²SCAN+rVV10 single point with electric field gradients (14 atoms, 100 k-points): 11 s on 16 vCPUs (Intel Xeon).", "r²SCAN+rVV10 single point (14 atoms, 100 k-points): 17 s on 16 vCPUs (Intel Xeon).", "Together these used 7.5 vCPU-minutes."]}}